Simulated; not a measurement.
{"formula": "VFeB3", "space_group": "Cmcm", "property": "altermagnetism and spin splitting", "method": {"name": "r²SCAN", "program": "dft", "known_error": "Its classing of a given order agreed with a second analysis for all 137 antiferromagnets in our tests, so it is as sure as the calculated order and structure."}, "notes": ["In the calculated order, spins are opposed in all of the Fe–Fe pairs at 2.67 Å and in none at 2.96 Å. The real crystal's pattern can be another.", "The remaining notes are on the crystal's structure and ground state.", "r²SCAN can give a metal moments that are too large, or that the real one lacks, and can choose the wrong order."], "values": {"is_altermagnet": false, "largest_spin_moment_within_a_sphere_μB": 1.55}, "structure": {"cell": {"a": 2.992, "b": 17.698, "c": 2.959}, "sites": [["V", "4c", 0, 0.0726, 0.25], ["Fe", "4c", 0, 0.7963, 0.25], ["B", "4c", 0, 0.3774, 0.25], ["B", "4c", 0, 0.4752, 0.25], ["B", "4c", 0, 0.6776, 0.25]], "relaxed_in": "r²SCAN", "starting_structure": "a calculated one from the Alexandria database"}, "ground_state": {"method": "r²SCAN", "program": "dft", "energy_above_hull_meV_per_atom": 0, "magnetic_order": "antiferromagnetic"}, "notes_on_the_results": {"notes": ["It isn't an altermagnet, since an inversion takes one spin's atoms to the other's, which makes the two spins' bands the same at every k-point. None of the orders that were searched is one."]}}